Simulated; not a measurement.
{"formula": "Sr3WO6", "space_group": "Cc", "property": "dielectric response", "method": {"name": "r²SCAN perturbation theory, at 0 K", "program": "dft"}, "notes": ["The indices and the reflectance, at normal incidence, hold well below the gap and above the vibrations, and the polarisability is by Clausius and Mossotti's relation. A single permittivity is a mean over directions, and the single index and the reflectance follow from the mean electronic permittivity. The principal indices are listed lowest first, and the birefringence is their spread.", "Tensors have x along a and y in the plane of a and b, and a Born tensor is that of the atom at its site's listed position, with a row for each direction of the field. An element's sites are numbered in the structure's order.", "The listed frequencies are harmonic, at Γ and transverse, with each degenerate set given once, and a negative one is imaginary. Stability away from Γ wasn't calculated.", "The values leave out spin–orbit coupling.", "The remaining notes are on the crystal's structure and ground state.", "In a wide-gap oxide of Ti, V, Nb, Ta, Mo or W, the gap in r²SCAN is typically 0 to 15% below the measured edge of absorption, by our tests."], "caution": "Some of these results are doubtful; see the notes after them.", "structure": {"cell": {"a": 10.074, "b": 17.693, "c": 10.182, "beta": 108.66}, "sites": [["Sr", "4a", 0, 0.0674, 0], ["Sr", "4a", 0.0606, 0.259, 0.8729], ["Sr", "4a", 0.0664, 0.1046, 0.3821], ["Sr", "4a", 0.1001, 0.4251, 0.4006], ["Sr", "4a", 0.3269, 0.4051, 0.124], ["Sr", "4a", 0.335, 0.2645, 0.6063], ["Sr", "4a", 0.3382, 0.0918, 0.1838], ["Sr", "4a", 0.4192, 0.223, 0.9697], ["Sr", "4a", 0.4344, 0.0756, 0.5438], ["W", "4a", 0.2027, 0.0846, 0.7504], ["W", "4a", 0.2052, 0.4179, 0.7557], ["W", "4a", 0.2107, 0.2542, 0.2606], ["O", "4a", 0.0429, 0.382, 0.6104], ["O", "4a", 0.049, 0.0235, 0.7591], ["O", "4a", 0.0768, 0.156, 0.6282], ["O", "4a", 0.0905, 0.4148, 0.8762], ["O", "4a", 0.0923, 0.1701, 0.1723], ["O", "4a", 0.1028, 0.3165, 0.1215], ["O", "4a", 0.1184, 0.2708, 0.393], ["O", "4a", 0.1503, 0.4805, 0.1982], ["O", "4a", 0.2006, 0.137, 0.9156], ["O", "4a", 0.2052, 0.0276, 0.5826], ["O", "4a", 0.2728, 0.316, 0.8165], ["O", "4a", 0.3098, 0.4119, 0.6287], ["O", "4a", 0.3197, 0.1755, 0.3923], ["O", "4a", 0.3421, 0.333, 0.3598], ["O", "4a", 0.3403, 0.0122, 0.8515], ["O", "4a", 0.3435, 0.2375, 0.1661], ["O", "4a", 0.3542, 0.4579, 0.9083], ["O", "4a", 0.3646, 0.1434, 0.7425]], "relaxed_in": "r²SCAN", "starting_structure": "a calculated one from the Materials Project"}, "values": {"static_permittivity": null, "electronic_permittivity": 3.95, "ionic_permittivity": null, "refractive_index": 1.99, "principal_refractive_indices": [1.98, 1.986, 1.995], "birefringence": 0.015, "reflectance_below_the_gap": 0.109, "electronic_polarisability_Å3_per_formula_unit": 17.0, "static_permittivity_tensor": null, "electronic_permittivity_tensor": [[3.96, 0, 0.02], [0, 3.92, 0], [0.02, 0, 3.97]], "born_charges_e": [{"site": "Sr1", "mean": 2.85, "tensor": [[2.8, -0.01, 0.06], [-0.13, 2.99, -0.06], [-0.01, 0.1, 2.75]]}, {"site": "Sr2", "mean": 2.52, "tensor": [[2.73, 0.08, 0.23], [0.04, 2.49, -0.04], [0.03, 0.09, 2.34]]}, {"site": "Sr3", "mean": 2.52, "tensor": [[2.54, 0.25, -0.1], [0.29, 2.43, -0.16], [0.05, -0.08, 2.59]]}, {"site": "Sr4", "mean": 2.56, "tensor": [[2.39, 0.04, -0.02], [0.08, 2.51, -0.32], [-0.01, -0.24, 2.78]]}, {"site": "Sr5", "mean": 2.53, "tensor": [[2.63, 0.08, -0.03], [0.02, 2.36, -0.21], [-0.13, -0.23, 2.6]]}, {"site": "Sr6", "mean": 2.51, "tensor": [[2.28, -0.08, -0.12], [-0.07, 2.5, 0.13], [0.1, 0.12, 2.76]]}, {"site": "Sr7", "mean": 2.46, "tensor": [[2.5, 0.1, -0.02], [0.05, 2.73, 0.04], [0.04, 0.05, 2.14]]}, {"site": "Sr8", "mean": 2.88, "tensor": [[2.87, -0.09, -0.04], [0, 2.81, -0.1], [-0.09, -0.06, 2.97]]}, {"site": "Sr9", "mean": 2.84, "tensor": [[2.85, 0.03, 0], [-0.11, 2.77, -0.09], [0.08, 0.04, 2.92]]}, {"site": "W1", "mean": 6.86, "tensor": [[7.09, -0.17, 0.2], [-0.18, 6.77, 0.06], [0.07, -0.07, 6.72]]}, {"site": "W2", "mean": 6.91, "tensor": [[6.79, -0.13, 0.19], [-0.17, 6.89, 0.06], [0.13, -0.03, 7.06]]}, {"site": "W3", "mean": 6.7, "tensor": [[6.71, 0.12, -0.04], [0.11, 6.6, -0.02], [-0.01, 0, 6.79]]}, {"site": "O1", "mean": -2.51, "tensor": [[-2.66, -0.53, -0.89], [-0.57, -1.84, -0.69], [-0.89, -0.63, -3.04]]}, {"site": "O2", "mean": -2.39, "tensor": [[-3.23, -1.04, 0.07], [-0.94, -2.34, 0.16], [0.12, 0.25, -1.6]]}, {"site": "O3", "mean": -2.37, "tensor": [[-2.15, 0.72, -0.64], [0.68, -2.42, 0.86], [-0.57, 0.84, -2.54]]}, {"site": "O4", "mean": -2.43, "tensor": [[-3.11, -0.04, 0.97], [-0.01, -1.73, 0], [0.92, 0.03, -2.44]]}, {"site": "O5", "mean": -2.47, "tensor": [[-2.25, -0.85, -0.55], [-0.7, -2.95, -0.71], [-0.45, -0.8, -2.21]]}, {"site": "O6", "mean": -2.37, "tensor": [[-1.86, 0.44, -0.72], [0.5, -2.39, 1.1], [-0.68, 0.99, -2.86]]}, {"site": "O7", "mean": -2.44, "tensor": [[-3.04, 0.32, 1.24], [0.3, -1.72, -0.31], [1.09, -0.27, -2.57]]}, {"site": "O8", "mean": -2.5, "tensor": [[-1.84, -0.44, -0.05], [-0.53, -3.73, -0.66], [-0.09, -0.61, -1.91]]}, {"site": "O9", "mean": -2.43, "tensor": [[-1.86, 0.31, 0.54], [0.35, -2.27, -0.97], [0.54, -0.9, -3.17]]}, {"site": "O10", "mean": -2.4, "tensor": [[-1.84, 0.28, 0.33], [0.28, -2.29, -0.67], [0.35, -0.72, -3.06]]}, {"site": "O11", "mean": -2.49, "tensor": [[-1.93, 0.59, -0.16], [0.61, -3.62, 0.76], [-0.16, 0.74, -1.94]]}, {"site": "O12", "mean": -2.43, "tensor": [[-2.94, 0.19, 1.07], [0.19, -1.69, -0.09], [1.03, -0.06, -2.67]]}, {"site": "O13", "mean": -2.52, "tensor": [[-2.0, 0.52, -0.41], [0.42, -2.88, 0.86], [-0.39, 0.91, -2.69]]}, {"site": "O14", "mean": -2.46, "tensor": [[-2.25, -0.72, -0.45], [-0.88, -2.87, -0.76], [-0.49, -0.69, -2.25]]}, {"site": "O15", "mean": -2.5, "tensor": [[-2.34, 0.96, -0.68], [0.99, -2.85, 0.86], [-0.72, 0.87, -2.31]]}, {"site": "O16", "mean": -2.47, "tensor": [[-3.28, 0.32, 1.0], [0.28, -1.82, -0.18], [1.04, -0.22, -2.33]]}, {"site": "O17", "mean": -2.53, "tensor": [[-2.5, -0.51, -1.02], [-0.53, -2.03, -0.7], [-0.95, -0.7, -3.07]]}, {"site": "O18", "mean": -2.43, "tensor": [[-3.12, -0.89, 0.03], [-1.01, -2.43, 0.04], [0.08, 0.08, -1.76]]}], "infrared_active_frequencies_cm-1": [-23, 35, 46, 48, 59, 63, 64, 67, 68, 70, 71, 76, 77, 79, 83, 85, 86, 89, 91, 93, 93, 96, 99, 100, 101, 102, 104, 104, 104, 106, 107, 109, 110, 110, 116, 117, 121, 126, 126, 127, 129, 132, 135, 135, 136, 141, 142, 144, 146, 149, 151, 151, 154, 155, 159, 160, 163, 165, 166, 170, 170, 174, 176, 183, 185, 186, 187, 188, 191, 192, 195, 196, 198, 200, 203, 203, 211, 211, 212, 215, 216, 218, 222, 226, 228, 230, 231, 239, 239, 250, 251, 256, 258, 259, 265, 266, 271, 277, 277, 278, 291, 297, 298, 300, 310, 312, 318, 326, 330, 334, 345, 351, 354, 358, 359, 367, 369, 379, 381, 383, 389, 396, 412, 416, 418, 423, 425, 429, 431, 431, 433, 433, 446, 447, 448, 456, 462, 463, 465, 478, 489, 502, 518, 528, 532, 534, 536, 540, 541, 548, 555, 556, 558, 567, 572, 572, 583, 585, 586, 594, 596, 600, 609, 616, 635, 642, 663, 674, 714, 723, 733, 765, 767, 798, 800, 834, 835], "permittivity_that_each_adds": null, "other_optical_frequencies_cm-1": [], "highest_polar_longitudinal_frequency_cm-1": 837}, "ground_state": {"method": "r²SCAN", "program": "dft", "energy_above_hull_meV_per_atom": 0, "magnetic_order": "none"}, "notes_on_the_results": {"notes": ["The static permittivity is too unsure to count as a result. A vibration at Γ is imaginary, at 23i cm⁻¹, so in r²SCAN the crystal would distort, unless zero-point motion or heat holds it. The ions' response holds only at a minimum. Moving the atoms along the vibration at 23i cm⁻¹ would lower the space group to P1. From the electrons and the real vibrations alone, the static permittivity would be 21.3 along b, and from 19.5 to 21.8 in the plane of a and c, with a mean of 20.8. That leaves out a polar vibration that came out imaginary or at zero, so a real crystal's value may be far higher for a field along that vibration's dipole.", "The lowest optical vibration's kinetic energy is 61% Sr and 34% O, and the highest one's 100% O.", "By site, the lowest vibration's kinetic energy is 20% Sr2, 14% Sr4 and 11% O1."], "on_the_method": {"known_error": "In our tests against measurements, in r²SCAN, electronic permittivities under 5, in transition metals' compounds, were typically 10% off (4 crystals)."}}, "run_times": {"this_property": ["r²SCAN DFPT Γ-point phonons, permittivity and Born charges with their ground state (60 atoms, 18 k-points, further k-points of its own for the field's response): 22 min on 16 vCPUs (Intel Xeon)."]}}